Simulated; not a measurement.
{"formula": "CaRhIr2Al4", "space_group": "R-3m", "property": "Bader charges", "method": {"name": "r²SCAN, with Bader's analysis of the density", "program": "our DFT code", "known_error": "In our tests on over 100 crystals, our DFT code's and VASP's mean charges of an element differed by 0.01 e in the median, and by about 0.3 e at most, in perchlorates, where our DFT code's match a calculation with all the electrons."}, "notes": ["Sites are numbered by element in the order of the structure's list, and are given only where an element's atoms differ by 0.05 e or more.", "A Bader charge is not an oxidation state: in a salt it's usually smaller, and in an alloy it also counts how the atoms share the space.", "Our own script averages the atoms' charges, and gives any maximum of the density on a bond between two like atoms of a non-metal or metalloid to those atoms.", "Electrons between the atoms, as in an electride, count as an atom's unless the density has a maximum there.", "The values leave out spin–orbit coupling."], "structure": {"cell": {"a": 4.204, "c": 26.202}, "sites": [["Ca", "3a", 0, 0, 0], ["Rh", "3b", 0, 0, 0.5], ["Ir", "6c", 0, 0, 0.2357], ["Al", "6c", 0, 0, 0.133], ["Al", "6c", 0, 0, 0.4072]], "relaxed_in": "r²SCAN", "starting_structure": "a calculated one from the Alexandria database"}, "values": {"mean_charges_e": {"Ca": 1.39, "Rh": -1.91, "Ir": -3.44, "Al": 1.85}, "charges_of_unlike_sites_e": {"Al1": 2.12, "Al2": 1.58}, "mean_basin_volumes_Å3": {"Ca": 14.3, "Rh": 20.2, "Ir": 34.1, "Al": 7.7}}, "ground_state": {"method": "r²SCAN", "program": "our DFT code", "energy_above_hull_meV_per_atom": 70, "magnetic_order": "none"}, "run_times": {"this_property": ["Our DFT code, r²SCAN single point with Bader charges (8 atoms, 722 k-points): 24 s on 4 vCPUs (AMD EPYC)."]}}